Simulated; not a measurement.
{"formula": "RuP2", "space_group": "Pnnm", "property": "spin–orbit splittings at the band edges", "method": {"name": "r²SCAN with spin–orbit coupling", "program": "dft", "known_error": "In our tests on 11 semiconductors with no atom heavier than tellurium, r²SCAN's split-off energies were typically 5% under the measured ones (in Carrier and Wei, arXiv:cond-mat/0403409), while its gaps are usually too narrow, and its spin splittings have had only one test against measurement (Sakano et al., arXiv:1205.3005)."}, "notes": ["The bands, and so the gap, were made self-consistent with spin–orbit coupling, with no atom moved.", "The crystal has an inversion, which with time reversal keeps every level twofold, so no band's spins are split.", "Coordinates of k are in the reciprocal axes of the conventional cell."], "values": {"r²SCAN_gap_without_the_coupling_eV": 0.62, "r²SCAN_gap_with_the_coupling_eV": 0.62, "valence_top_at": "near k = (0.5, 0.5, 0.14)", "conduction_bottom_at": "near k = (0, 0, 0.22)", "valence_spin_splitting_meV": 0, "valence_spin_splitting_coefficient_α_eV_Å": 0, "conduction_spin_splitting_meV": 0, "conduction_spin_splitting_coefficient_α_eV_Å": 0}, "measured": ["Measured: band gap 1.0 eV (powder, 300 K, handbook value).", "Measured: optical gap 0.8 eV (300 K, direct).", "Measured: optical gap 0.8 eV (single crystal, 298 K, contains 0.85 wt% Sn from flux, optical absorption edge)."], "structure": {"cell": {"a": 5.116, "b": 5.902, "c": 2.896}, "sites": [["Ru", "2a", 0, 0, 0], ["P", "4g", 0.1628, 0.3736, 0]], "relaxed_in": "r²SCAN", "starting_structure": "a measured one from the Crystallography Open Database"}, "ground_state": {"method": "r²SCAN", "program": "dft", "energy_above_hull_meV_per_atom": 0, "magnetic_order": "none"}, "notes_on_the_results": {"notes": ["Without the coupling, neither edge is a threefold level that lies clear of the other bands, so no split-off energy is given.", "The remaining notes are on the crystal's structure and ground state.", "At its size, the gap in r²SCAN is typically 20 to 40% too narrow, by our tests, and can be under half the real one."]}, "run_times": {"this_property": ["r²SCAN+SOC single point with band energies (6 atoms, 168 k-points, with a search for the band edges): 20 s on 16 vCPUs (AMD EPYC)."]}}